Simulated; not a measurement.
{"formula": "Sr2PdP2", "space_group": "C2/m", "property": "Bader charges", "method": {"name": "r²SCAN, with Bader's analysis of the density", "program": "our DFT code", "known_error": "In our tests on over 100 crystals, our DFT code's and VASP's mean charges of an element differed by 0.01 e in the median, and by about 0.3 e at most, in perchlorates, where our DFT code's match a calculation with all the electrons."}, "notes": ["Sites are numbered by element in the order of the structure's list, and are given only where an element's atoms differ by 0.05 e or more.", "A Bader charge is not an oxidation state: in a salt it's usually smaller, and in an alloy it also counts how the atoms share the space.", "Our own script averages the atoms' charges, and gives any maximum of the density on a bond between two like atoms of a non-metal or metalloid to those atoms.", "Electrons between the atoms, as in an electride, count as an atom's unless the density has a maximum there."], "structure": {"cell": {"a": 11.371, "b": 4.099, "c": 10.854, "beta": 109.64}, "sites": [["Sr", "4i", 0.0878, 0, 0.404], ["Sr", "4i", 0.2989, 0, 0.8559], ["Pd", "4i", 0.4292, 0, 0.1761], ["P", "4i", 0.0362, 0, 0.9165], ["P", "4i", 0.3443, 0, 0.354]], "relaxed_in": "r²SCAN", "starting_structure": "a calculated one from the Alexandria database"}, "values": {"mean_charges_e": {"Sr": 1.41, "Pd": -0.57, "P": -1.13}, "charges_of_unlike_sites_e": {"P1": -0.69, "P2": -1.58}, "mean_basin_volumes_Å3": {"Sr": 19.2, "Pd": 23.4, "P": 28.6}}, "ground_state": {"method": "r²SCAN", "program": "our DFT code", "energy_above_hull_meV_per_atom": 44, "magnetic_order": "none"}, "run_times": {"this_property": ["Our DFT code, r²SCAN single point with Bader charges (10 atoms, 400 k-points): 13 s on 16 vCPUs (AMD EPYC)."]}}